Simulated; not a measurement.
{"formula": "Ba3Mn2TiO9", "space_group": "P6_3/mmc", "property": "band gap", "method": {"name": "HSE06, without phonons or spin–orbit coupling", "program": "dft", "known_error": "In our tests on 44 magnetic insulators of 3d metals, HSE06 missed the measured gap, mostly an edge of absorption, by 0.7 eV on average, and was usually too wide."}, "notes": ["Excitations within a partly filled d shell can absorb light far below this gap.", "The remaining notes are on the crystal's structure and ground state.", "r²SCAN+U can choose the wrong magnetic order, or give one to a crystal that really has none."], "values": {"band_gap_eV": 3.56, "gap_type": "direct", "valence_top_at": "Γ", "conduction_bottom_at": "Γ", "least_direct_gap_eV": 3.56, "sizes_of_the_largest_moments_within_atomic_spheres_μB": {"Mn": 2.62}}, "structure": {"cell": {"a": 5.649, "c": 13.778}, "sites": [["Ba", "2b", 0, 0, 0.25], ["Ba", "4f", "1/3", "2/3", 0.0914], ["Mn", "4f", "1/3", "2/3", 0.657], ["Ti", "2a", 0, 0, 0], ["O", "6h", 0.5214, 0.0428, 0.25], ["O", "12k", 0.1676, 0.3352, 0.5815]], "relaxed_in": "r²SCAN+U (U = 1.7 eV on Mn and 1.4 eV on Ti)", "starting_structure": "a guess, made by putting other elements into another crystal's structure, and relaxing or resizing it with learned potentials"}, "ground_state": {"method": "r²SCAN+U", "program": "dft", "energy_above_hull_meV_per_atom": 4, "band_gap_eV": 2.46, "magnetic_order": "antiferromagnetic"}, "run_times": {"this_property": ["HSE06 single point with band energies (30 atoms, 32 k-points, bands at 2 k-points, spin-polarised): 2.3 min on 16 vCPUs (AMD EPYC)."]}}